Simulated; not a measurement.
{"material": "amorphous Ti₀.₅Y₀.₅O₁.₂₇N₀.₃₂ on monolayer MoS₂", "family": "amorphous insulators on monolayer channels", "design": {"channel": "MoS2", "host": "Y", "guest": "Ti", "share": 0.5, "nitrogen": 0.2}, "what": "one periodic stack of amorphous Ti₀.₅Y₀.₅O₁.₂₇N₀.₃₂ and monolayer MoS₂, with two interfaces", "formula": "Mo12Ti22Y22H8N14O60S24", "method": "A stack is periodic, with one perfect trigonal prismatic sheet of 12 formula units between the two faces of a film of the insulator. The film was melted and quenched alone by the learned potential PET-MAD, with every mass set to 25 u, and four hydrogens on each face, which extra anions balance (two H₂O in an oxide). Restraints kept it within 21 Å, the anions apart, and each hydrogen on an anion near its face. That potential, with D3's dispersion, laid the sheet on the film and set the stack's height. Then r²SCAN+rVV10 relaxed its atoms for up to about eight steps at Γ, and r²SCAN at one other k-point lined up the sheet and the film's middle by the potentials at their atoms. The insulator's edges are medians over 6 cells of the glass alone, which PET-MAD quenched and r²SCAN relaxed. They are from PBE0 with 1/ε∞ of exact exchange, in one snapshot of PET-MAD's zero-point and 300 K vibrations. The sheet is cut from the 2H crystal, as r²SCAN+rVV10 relaxes that. Its edges are the free sheet's in HSE06, each moved as spin–orbit coupling moves r²SCAN's. The code is our DFT code, but for the crystal, the spin–orbit shifts and the glass's ε∞, which are VASP's.", "check_against_measurements": {"summary": "This method failed its check, against 20 barriers for holes by photoemission on MoS₂ and WS₂ of one or more layers. A change of insulator was 1.31 eV off (root mean square), where 0.5 was allowed and predicting no change gives 1.28. The values were 1.0 eV off, and the worst, one each of TiO₂ and ZnO, 2.5 eV. Three changes of channel on silica were 0.95 eV off, against 0.57. Six conduction edges by internal photoemission were from 0.4 eV too low to 1.4 eV too high. These figures are from before hydrogen was tethered to the anions in the melt. The channel's gap, which the barrier for electrons subtracts, is unchecked, as are the density, the permittivity and the bonds.", "properties": {}}, "caveats": ["The barriers rest on the dipoles of the film's faces, which the potential and the assumed amount of hydrogen set, and the standard errors leave that out. The potential feels no long-range field, and nothing keeps a film unpolarised. So a stack's barriers are for the film's middle, between faces whose own can differ by 2 eV. An insulator that is grown on a sheet may meet it quite differently, and its screening of the sheet's gap isn't included.", "A stack has a gap if r²SCAN gives it over 0.3 eV at its one k-point. The others are averaged in, and the mean is unsound if they are the majority.", "By our own rule, a cell is partly crystallised if its cations' strongest Bragg peak is over half a perfect crystal's. Glassy ones have 0.15 to 0.4 of it, and some lie between.", "The hybrid's gaps of these glasses can miss those of real films by about 2 eV either way. Silica's is 9.9 eV against a measured 8.9 (Afanas'ev and Stesmans, 2000).", "The quick quench leaves defects in some films, such as molecules of water, or silicon with under four anions."], "against_photoemission": "This very pair wasn't compared. In the check's TiO₂ on monolayer MoS₂, the barrier for holes is within 0.1 eV of one group's measured value. In the check's TiO₂ on multilayer MoS₂, the barrier for holes is 2.49 eV above one group's measured value. Those two groups' measurements conflict by about 2.5 eV, once the calculated change with thickness is allowed for. Nitrogen moves the valence edge, and this design may miss by another amount.", "this_stack": {"electron_barrier_ev": 1.717, "hole_barrier_ev": 0.439, "r2scan_gap_at_one_k_point_ev": 1.68}, "mean_of_all_stacks": {"electron_barrier_ev": 2.065, "hole_barrier_ev": 0.09, "percent_with_a_gap": 100.0}, "partly_crystallised": false, "strongest_bragg_peak_of_the_cations": 0.16, "closest_pair_across_without_hydrogen": {"atoms": "S–O", "angstrom": 2.99}, "hydrogens_on_no_anion": 0, "oxygens_with_two_or_more_hydrogens": 0, "quench_ps": 14.1, "structure_from_learned_potential": {"lattice_angstrom": [[11.0, 0.0, 0.0], [-5.5, 9.526, 0.0], [0.0, 0.0, 26.319]], "sites_fractional": [["Mo", 0.1703, 0.6677, 0.06], ["S", 0.8377, 0.3345, 0.0006], ["S", 0.8371, 0.3347, 0.1187], ["Mo", 0.3367, 0.9999, 0.0596], ["S", 0.0047, 0.6684, 0.0007], ["S", 0.0038, 0.6683, 0.1189], ["Mo", 0.1701, 0.1676, 0.0598], ["S", 0.8372, 0.8343, 0.0006], ["S", 0.8371, 0.8346, 0.1188], ["Mo", 0.3367, 0.5006, 0.0599], ["S", 0.0036, 0.1678, 0.0007], ["S", 0.0032, 0.1675, 0.1187], ["Mo", 0.5034, 0.8336, 0.0599], ["S", 0.1703, 0.501, 0.0009], ["S", 0.17, 0.501, 0.119], ["Mo", 0.5039, 0.3344, 0.0599], ["S", 0.1698, 0.0012, 0.001], ["S", 0.1704, 0.0014, 0.1187], ["Mo", 0.6707, 0.6681, 0.0597], ["S", 0.337, 0.3341, 0.0008], ["S", 0.3363, 0.3341, 0.1189], ["Mo", 0.8368, 0.0004, 0.0596], ["S", 0.5033, 0.6671, 0.0009], ["S", 0.5037, 0.6673, 0.1189], ["Mo", 0.6714, 0.1674, 0.0595], ["S", 0.3368, 0.8327, 0.0011], ["S", 0.337, 0.8342, 0.119], ["Mo", 0.838, 0.5014, 0.0596], ["S", 0.5047, 0.1683, 0.0009], ["S", 0.5042, 0.1661, 0.1179], ["Mo", 0.0036, 0.8343, 0.0598], ["S", 0.6709, 0.5012, 0.001], ["S", 0.6721, 0.5026, 0.1184], ["Mo", 0.0034, 0.3343, 0.0598], ["S", 0.67, 0.0001, 0.0006], ["S", 0.6706, 0.0008, 0.1187], ["O", 0.7994, 0.4904, 0.7387], ["Y", 0.5028, 0.245, 0.5098], ["O", 0.4569, 0.1906, 0.594], ["O", 0.6878, 0.9216, 0.5188], ["O", 0.3544, 0.4511, 0.267], ["Ti", 0.6065, 0.3, 0.6335], ["Y", 0.7929, 0.8454, 0.4652], ["Ti", 0.3516, 0.2384, 0.4049], ["O", 0.547, 0.2597, 0.4251], ["Y", 0.8081, 0.6351, 0.5849], ["N", 0.161, 0.7538, 0.4319], ["Ti", 0.076, 0.0185, 0.7894], ["N", 0.304, 0.2133, 0.4702], ["O", 0.8446, 0.829, 0.5501], ["O", 0.0908, 0.3905, 0.7565], ["Ti", 0.8736, 0.6786, 0.7228], ["O", 0.6721, 0.7249, 0.3969], ["O", 0.0377, 0.6585, 0.6992], ["Ti", 0.1955, 0.8308, 0.7141], ["O", 0.8646, 0.5861, 0.3868], ["O", 0.6768, 0.5189, 0.8741], ["O", 0.5497, 0.8921, 0.6082], ["O", 0.7652, 0.3126, 0.3514], ["Ti", 0.9738, 0.6322, 0.4455], ["O", 0.3343, 0.9967, 0.5182], ["O", 0.3378, 0.3722, 0.6693], ["O", 0.7045, 0.4144, 0.5557], ["N", 0.8358, 0.9953, 0.6134], ["Y", 0.3534, 0.2202, 0.731], ["O", 0.441, 0.6881, 0.3541], ["O", 0.6639, 0.5452, 0.2977], ["O", 0.4526, 0.4503, 0.3934], ["N", 0.8008, 0.2163, 0.7441], ["O", 0.4374, 0.4231, 0.7675], ["Y", 0.7073, 0.8613, 0.7802], ["Ti", 0.6923, 0.8474, 0.58], ["O", 0.1808, 0.2458, 0.3868], ["O", 0.632, 0.474, 0.6512], ["O", 0.4684, 0.7173, 0.7979], ["Ti", 0.9672, 0.0493, 0.5563], ["Y", 0.9609, 0.1063, 0.3586], ["Ti", 0.3819, 0.0523, 0.8263], ["O", 0.3012, 0.7116, 0.7177], ["Y", 0.9916, 0.9831, 0.6706], ["N", 0.9268, 0.0548, 0.8129], ["N", 0.2682, 0.5114, 0.4415], ["O", 0.2965, 0.4042, 0.5445], ["O", 0.8578, 0.7439, 0.6609], ["O", 0.0212, 0.305, 0.3159], ["Y", 0.3272, 0.5295, 0.7523], ["N", 0.5815, 0.6368, 0.5895], ["O", 0.0608, 0.7364, 0.5779], ["O", 0.7501, 0.694, 0.7685], ["O", 0.9859, 0.2397, 0.6742], ["O", 0.5226, 0.6781, 0.6962], ["O", 0.5443, 0.631, 0.4913], ["O", 0.0048, 0.0414, 0.4835], ["Y", 0.6387, 0.4701, 0.7995], ["O", 0.1142, 0.1396, 0.7344], ["Ti", 0.4289, 0.8522, 0.7728], ["Ti", 0.6317, 0.8614, 0.3613], ["N", 0.3332, 0.5906, 0.6216], ["O", 0.2963, 0.6896, 0.5378], ["O", 0.1138, 0.0967, 0.2925], ["O", 0.5386, 0.1999, 0.6928], ["Y", 0.3188, 0.8021, 0.3644], ["Y", 0.157, 0.3351, 0.6156], ["N", 0.2487, 0.1099, 0.814], ["N", 0.4299, 0.788, 0.4473], ["Ti", 0.9646, 0.198, 0.7497], ["O", 0.0029, 0.9308, 0.379], ["Y", 0.8372, 0.7443, 0.3338], ["Y", 0.1562, 0.9601, 0.4599], ["Ti", 0.5012, 0.4035, 0.2713], ["O", 0.5249, 0.3372, 0.2126], ["Y", 0.1441, 0.2865, 0.4728], ["Ti", 0.164, 0.6584, 0.5929], ["N", 0.116, 0.0907, 0.5965], ["N", 0.2806, 0.8914, 0.7777], ["O", 0.6541, 0.1601, 0.5003], ["O", 0.77, 0.906, 0.3155], ["Y", 0.4934, 0.9286, 0.5184], ["Y", 0.941, 0.4251, 0.6974], ["O", 0.7653, 0.2797, 0.6298], ["N", 0.3645, 0.0068, 0.8957], ["O", 0.9397, 0.2781, 0.4117], ["O", 0.7638, 0.9943, 0.4095], ["Ti", 0.5006, 0.5408, 0.6516], ["Y", 0.7365, 0.0763, 0.6637], ["Y", 0.6494, 0.4245, 0.3695], ["O", 0.8297, 0.9874, 0.719], ["Y", 0.8548, 0.3337, 0.544], ["Ti", 0.4642, 0.6159, 0.4279], ["O", 0.5484, 0.9734, 0.3597], ["Y", 0.6843, 0.15, 0.4126], ["Y", 0.2594, 0.4507, 0.3454], ["Y", 0.2525, 0.9922, 0.5972], ["O", 0.3093, 0.9469, 0.3025], ["O", 0.2208, 0.993, 0.6812], ["O", 0.2811, 0.8142, 0.6353], ["O", 0.0253, 0.8538, 0.7482], ["O", 0.0381, 0.4768, 0.61], ["N", 0.547, 0.0126, 0.8102], ["O", 0.9985, 0.2384, 0.5455], ["Ti", 0.414, 0.5851, 0.5483], ["Ti", 0.9601, 0.3926, 0.3567], ["Ti", 0.1509, 0.9684, 0.3279], ["O", 0.2748, 0.0421, 0.3879], ["O", 0.5249, 0.2315, 0.79], ["O", 0.1335, 0.5594, 0.3538], ["Ti", 0.4179, 0.7559, 0.6575], ["O", 0.039, 0.8054, 0.3011], ["Ti", 0.2468, 0.6599, 0.4664], ["O", 0.4547, 0.2813, 0.3205], ["O", 0.988, 0.5077, 0.4906], ["O", 0.9339, 0.7533, 0.4748], ["Ti", 0.6107, 0.1403, 0.7558], ["O", 0.5468, 0.9525, 0.7151], ["H", 0.3218, 0.4628, 0.2345], ["H", 0.5114, 0.2534, 0.196], ["H", 0.0851, 0.0798, 0.2575], ["H", 0.3977, 0.0327, 0.3078], ["H", 0.9353, 0.0939, 0.8488], ["H", 0.6866, 0.5268, 0.9102], ["H", 0.425, 0.9727, 0.9122], ["H", 0.2948, 0.0068, 0.9207]]}, "structure_after_r2scan": {"lattice_angstrom": [[11.0, 0.0, 0.0], [-5.5, 9.526, 0.0], [0.0, 0.0, 26.319]], "sites_fractional": [["Mo", 0.187, 0.6632, 0.0632], ["S", 0.8541, 0.33, 0.0035], ["S", 0.8536, 0.3299, 0.1223], ["Mo", 0.3538, 0.9963, 0.0628], ["S", 0.0207, 0.6635, 0.0037], ["S", 0.0203, 0.663, 0.1225], ["Mo", 0.1871, 0.1637, 0.063], ["S", 0.8541, 0.83, 0.0036], ["S", 0.8536, 0.8297, 0.1224], ["Mo", 0.3538, 0.4965, 0.0628], ["S", 0.0204, 0.1634, 0.0037], ["S", 0.0204, 0.1632, 0.1224], ["Mo", 0.5205, 0.8298, 0.063], ["S", 0.1868, 0.4965, 0.0037], ["S", 0.1874, 0.4964, 0.1224], ["Mo", 0.5205, 0.33, 0.063], ["S", 0.1862, 0.9965, 0.0041], ["S", 0.1874, 0.9968, 0.1223], ["Mo", 0.6873, 0.6636, 0.0628], ["S", 0.3539, 0.3298, 0.0034], ["S", 0.3537, 0.3303, 0.1221], ["Mo", 0.8539, 0.9965, 0.063], ["S", 0.5205, 0.6633, 0.0035], ["S", 0.5205, 0.663, 0.1223], ["Mo", 0.6875, 0.1632, 0.0628], ["S", 0.3536, 0.8292, 0.0038], ["S", 0.3539, 0.83, 0.1224], ["Mo", 0.8541, 0.4967, 0.0629], ["S", 0.521, 0.1637, 0.0036], ["S", 0.5205, 0.1623, 0.1216], ["Mo", 0.0201, 0.8296, 0.0632], ["S", 0.6873, 0.4966, 0.0038], ["S", 0.6876, 0.4973, 0.1219], ["Mo", 0.0204, 0.3299, 0.0631], ["S", 0.6872, 0.9963, 0.0035], ["S", 0.6872, 0.9965, 0.1223], ["O", 0.7937, 0.4909, 0.7382], ["Y", 0.4984, 0.2465, 0.5093], ["O", 0.4527, 0.1913, 0.5929], ["O", 0.684, 0.9251, 0.5171], ["O", 0.3486, 0.4484, 0.2658], ["Ti", 0.6026, 0.3024, 0.6323], ["Y", 0.7899, 0.8496, 0.4637], ["Ti", 0.3463, 0.2408, 0.4049], ["O", 0.5415, 0.2621, 0.4241], ["Y", 0.8027, 0.6372, 0.5841], ["N", 0.1538, 0.755, 0.4296], ["Ti", 0.0705, 0.02, 0.7888], ["N", 0.2985, 0.2155, 0.4699], ["O", 0.839, 0.8305, 0.5482], ["O", 0.0865, 0.3921, 0.7535], ["Ti", 0.8683, 0.6789, 0.7222], ["O", 0.6663, 0.7273, 0.3957], ["O", 0.0323, 0.6591, 0.6989], ["Ti", 0.189, 0.8327, 0.7139], ["O", 0.8553, 0.5907, 0.386], ["O", 0.6734, 0.5117, 0.8741], ["O", 0.5459, 0.8936, 0.6066], ["O", 0.7606, 0.3172, 0.3506], ["Ti", 0.9674, 0.6341, 0.4442], ["O", 0.3308, 0.999, 0.5168], ["O", 0.3314, 0.3752, 0.6693], ["O", 0.6994, 0.416, 0.555], ["N", 0.8323, 0.9962, 0.6118], ["Y", 0.3484, 0.2216, 0.7289], ["O", 0.4355, 0.6903, 0.3519], ["O", 0.6582, 0.5469, 0.2964], ["O", 0.4464, 0.4521, 0.3922], ["N", 0.7965, 0.2179, 0.7432], ["O", 0.4329, 0.424, 0.7665], ["Y", 0.7006, 0.8615, 0.7775], ["Ti", 0.688, 0.8488, 0.5781], ["O", 0.1757, 0.2469, 0.3863], ["O", 0.6265, 0.4757, 0.6503], ["O", 0.4639, 0.7187, 0.7966], ["Ti", 0.9632, 0.0528, 0.5552], ["Y", 0.9552, 0.1074, 0.3576], ["Ti", 0.3756, 0.056, 0.8254], ["O", 0.2968, 0.7157, 0.7175], ["Y", 0.987, 0.9837, 0.6694], ["N", 0.9207, 0.056, 0.811], ["N", 0.2617, 0.5137, 0.4391], ["O", 0.291, 0.4063, 0.5435], ["O", 0.8542, 0.7453, 0.6599], ["O", 0.0164, 0.3046, 0.3143], ["Y", 0.3233, 0.5314, 0.7509], ["N", 0.5777, 0.6385, 0.5884], ["O", 0.0588, 0.7417, 0.5764], ["O", 0.7448, 0.6939, 0.7682], ["O", 0.9795, 0.238, 0.6729], ["O", 0.5195, 0.6817, 0.6952], ["O", 0.5365, 0.6372, 0.4904], ["O", 0.9997, 0.0443, 0.4821], ["Y", 0.633, 0.4696, 0.7986], ["O", 0.1105, 0.1392, 0.7335], ["Ti", 0.4252, 0.855, 0.7725], ["Ti", 0.6262, 0.8641, 0.36], ["N", 0.3301, 0.5934, 0.6213], ["O", 0.2932, 0.6914, 0.5362], ["O", 0.105, 0.0957, 0.2917], ["O", 0.5349, 0.2015, 0.6915], ["Y", 0.3109, 0.802, 0.3619], ["Y", 0.1525, 0.338, 0.6148], ["N", 0.2409, 0.1113, 0.8158], ["N", 0.4231, 0.79, 0.4446], ["Ti", 0.9595, 0.1989, 0.7479], ["O", 0.9974, 0.9332, 0.3787], ["Y", 0.8331, 0.7472, 0.3331], ["Y", 0.1508, 0.9612, 0.4592], ["Ti", 0.4983, 0.4039, 0.2695], ["O", 0.5308, 0.3262, 0.2137], ["Y", 0.1378, 0.2882, 0.4719], ["Ti", 0.1599, 0.6608, 0.5914], ["N", 0.1131, 0.0938, 0.5948], ["N", 0.2775, 0.8974, 0.777], ["O", 0.6493, 0.162, 0.4989], ["O", 0.7657, 0.9081, 0.3147], ["Y", 0.49, 0.931, 0.5171], ["Y", 0.9372, 0.4262, 0.6967], ["O", 0.762, 0.2821, 0.6285], ["N", 0.3654, 0.0082, 0.8952], ["O", 0.9354, 0.2806, 0.4101], ["O", 0.7575, 0.9971, 0.4081], ["Ti", 0.4959, 0.5436, 0.6507], ["Y", 0.7316, 0.0778, 0.6617], ["Y", 0.6427, 0.4278, 0.3689], ["O", 0.8249, 0.9892, 0.7169], ["Y", 0.8506, 0.3365, 0.5433], ["Ti", 0.459, 0.62, 0.4266], ["O", 0.5425, 0.9761, 0.3581], ["Y", 0.6795, 0.1531, 0.411], ["Y", 0.255, 0.4523, 0.3445], ["Y", 0.2488, 0.9927, 0.596], ["O", 0.3062, 0.9526, 0.3015], ["O", 0.216, 0.9941, 0.68], ["O", 0.2768, 0.8154, 0.634], ["O", 0.0208, 0.855, 0.7472], ["O", 0.0348, 0.4791, 0.609], ["N", 0.5456, 0.0147, 0.8096], ["O", 0.994, 0.2415, 0.5448], ["Ti", 0.4087, 0.5871, 0.5477], ["Ti", 0.9551, 0.3931, 0.3548], ["Ti", 0.1458, 0.9707, 0.3279], ["O", 0.2701, 0.0444, 0.3876], ["O", 0.5154, 0.23, 0.7882], ["O", 0.1278, 0.5601, 0.3521], ["Ti", 0.4132, 0.7594, 0.6568], ["O", 0.0367, 0.8057, 0.3019], ["Ti", 0.2417, 0.6623, 0.4647], ["O", 0.4513, 0.284, 0.3187], ["O", 0.9827, 0.5107, 0.4896], ["O", 0.931, 0.7576, 0.4737], ["Ti", 0.6066, 0.1405, 0.7543], ["O", 0.5433, 0.9545, 0.7146], ["H", 0.3009, 0.4423, 0.2343], ["H", 0.5191, 0.2333, 0.2143], ["H", 0.0725, 0.077, 0.257], ["H", 0.3948, 0.0368, 0.3087], ["H", 0.9265, 0.1014, 0.8455], ["H", 0.6809, 0.5128, 0.9103], ["H", 0.425, 0.9713, 0.9104], ["H", 0.2951, 0.0048, 0.9207]]}, "definitions": "The barrier for holes is the channel's valence edge less the insulator's, and that for electrons is the insulator's conduction edge less the channel's. By our own rule, the glass's valence edge passes over one filled level for every 20 anions, which in oxides usually puts it 0.2 to 0.7 eV under the highest, and with nitrogen can put it further. Its conduction edge passes over up to as many empty levels that are spread over fewer than ten atoms.", "run_times": ["r²SCAN and HSE06 on the channel in our DFT code, 2 runs (3 to 12 atoms): 8 to 30 s each on 16 vCPUs (AMD EPYC, Intel Xeon).", "melt, quench and vibrations of the glass with PET-MAD, 6 runs (104 atoms): 1,486 to 3,245 s each on 4 vCPUs (AMD EPYC).", "r²SCAN relaxation of the glass in our DFT code, 6 runs (104 atoms): 222 to 560 s each on 16 vCPUs (AMD EPYC).", "levels of the glass in our DFT code, once with HSE06 and twice with dielectric-dependent PBE0, 6 runs (104 atoms): 264 to 636 s each on 16 vCPUs (AMD EPYC, Intel Xeon).", "melt and quench of the film with PET-MAD, 16 runs (126 atoms): 1,068 to 2,293 s each on 4 vCPUs (AMD EPYC, Intel Xeon).", "relaxation of the sheet on the film with PET-MAD and D3, 16 runs (162 atoms): 354 to 714 s each on 4 vCPUs (AMD EPYC, Intel Xeon).", "r²SCAN+rVV10 relaxation of the stack in our DFT code, 16 runs (162 atoms): 73 to 143 s each on 16 vCPUs (AMD EPYC, Intel Xeon)."]}